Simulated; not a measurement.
{"formula": "ZrC", "space_group": "Fm-3m", "property": "the elastic constants, and the bulk, shear and Young's moduli", "method": {"name": "small strains, starting from the crystal as relaxed in PBE", "program": "our DFT code", "run_in": "PBE", "as_run": ["Our DFT code strained the relaxed crystal, in PBE."], "in_general": "The cell is strained slightly along each independent direction, its atoms are relaxed, and the elastic constants are read from the stresses, in the ground state's own method and magnetic order. The moduli are Hill's means for a dense polycrystal at 0 K. They say how a perfect crystal gives at first, and nothing of when it yields or breaks. Our DFT code, VASP or ABINIT gives the forces and stresses, and our own scripts fit the constants to them. Outside our DFT code they also relax the atoms, and they correct VASP's stress for its cutoff."}, "notes": ["Our DFT code strained the relaxed crystal, in PBE."], "structure": {"cell": {"a": 4.709}, "sites": [["Zr", "4a", 0, 0, 0], ["C", "4b", 0.5, 0.5, 0.5]], "relaxed_in": "PBE", "starting_structure": "a measured one from the Crystallography Open Database"}, "values": {"bulk_modulus_in_GPa": 223, "shear_modulus_in_GPa": 162, "Young's_modulus_in_GPa": 392}, "notes_on_the_results": {"notes": ["Elastic constants in GPa (atoms relaxed under strains of about 2%): C₁₁ = 461, C₁₂ = 104, C₄₄ = 152.", "A polycrystal, by Hill's mean: bulk modulus 223 GPa, shear modulus 162 GPa, Young's modulus 392 GPa, Poisson's ratio 0.21."]}, "run_times": {"this_calculation": ["Our DFT code, PBE relaxation in a fixed cell for the elastic constants, 2 runs (2 atoms, 25×25×25 k-mesh, 1 step): 3 to 7 s each on 16 vCPUs (Intel Xeon)."]}}